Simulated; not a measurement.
{"formula": "LiScSiO4", "space_group": "Pnma", "property": "orbital make-up of the electronic states", "method": {"name": "r²SCAN, with Löwdin's projections of the states", "program": "our DFT code", "known_error": "In our tests on 61 crystals, our DFT code and VASP agreed within 0.05 eV on a centre and 1 point on a share nine times in ten, but another choice of orbitals often changes a share by 10 to 60% of itself, and typically moves a centre by 0.1 eV, or by 0.3 for an early metal's d and 0.7 for a metal's p."}, "notes": ["Our DFT code projects the states on free atoms' orbitals, made orthogonal by Löwdin's method, and our own script averages over energy, so counts and shares are approximate.", "A shell's centre is the mean energy of the middle 80% of its filled states, over all its element's atoms, and its marks are the means around their 10% and 90% points. Its count includes its share of the bonds, so a formally empty shell has one too.", "What a shell has below the lowest energy that is counted, as in the 2s bands of N, O and F, is left out, so its count can be short.", "Energies are from the valence-band top, and states are counted down to −12 eV. A shell may have gaps between its marks, so its centre is a mean and needn't be a level. Weight in a distant band can pull a mark far out, and the centre too.", "The shares of the highest filled and the lowest empty state are means over any states that are degenerate with them. Those within 0.3 eV can differ, since a flatter band nearby can outweigh that state.", "The rest of the states lies in shells that aren't named, such as most elements' outer s, or in no orbital, as between the atoms. Most metals' empty p shells aren't projected on, so their neighbours' counts and shares take in part of that weight.", "The d shell of Sc is wide enough to take in part of the neighbours' states, so its weight in the filled states can be too high.", "The remaining notes are on the crystal's structure and ground state.", "The gap in r²SCAN is typically 20 to 30% too narrow, by our tests."], "structure": {"cell": {"a": 10.414, "b": 5.97, "c": 4.807}, "sites": [["Li", "4a", 0, 0, 0], ["Sc", "4c", 0.2256, 0.25, 0.4924], ["Si", "4c", 0.4094, 0.25, 0.9314], ["O", "4c", 0.0528, 0.25, 0.699], ["O", "4c", 0.4004, 0.25, 0.2646], ["O", "8d", 0.1679, 0.5393, 0.2824]], "relaxed_in": "r²SCAN", "starting_structure": "a measured one from the Crystallography Open Database"}, "values": {"filled_shells": {"Sc 3d": {"electrons_per_atom": 1.1, "centre_eV": -2.71, "lower_mark_eV": -4.9, "upper_mark_eV": -0.9}, "Si 3p": {"electrons_per_atom": 0.9, "centre_eV": -3.79, "lower_mark_eV": -4.5, "upper_mark_eV": -2.2}, "O 2p": {"electrons_per_atom": 5.1, "centre_eV": -2.19, "lower_mark_eV": -4.7, "upper_mark_eV": -0.5}}, "shares_within_0.3_eV_of_the_valence_band_top_percent": {"O 2p": 97, "Sc 3d": 2, "the rest": 1}, "shares_within_0.3_eV_of_the_conduction_band_bottom_percent": {"Sc 3d": 90, "O 2p": 4, "Si 3p": 1, "the rest": 4}, "shares_of_the_highest_filled_state_percent": {"O 2p": 98, "the rest": 1}, "shares_of_the_lowest_empty_state_percent": {"Sc 3d": 79, "O 2p": 4, "Si 3p": 1, "the rest": 16}}, "ground_state": {"method": "r²SCAN", "program": "our DFT code", "energy_above_hull_meV_per_atom": 0, "magnetic_order": "none"}, "run_times": {"this_property": ["Our DFT code, r²SCAN single point with density of states (28 atoms, 75 k-points, 720-point k-mesh for the density of states): 29 s on 16 vCPUs (AMD EPYC)."]}}